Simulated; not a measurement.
{"formula": "Ti4NiZn", "space_group": "P4/mmm", "property": "phonon-limited electrical resistivity", "method": {"name": "Harmonic phonons and their coupling to the electrons by linear response in r²SCAN, without spin–orbit coupling, and then the Boltzmann equation, whose result our own script scales to the converged plasma energy", "program": "dft", "known_error": "In our tests it gave 0.35 to 1.6 times the measured resistivities of 37 compounds, and typically 0.85 times."}, "notes": ["The mesh of phonons stands for a supercell 12 Å wide. The electrons' smearing of 0.4 eV, with which the phonons were calculated, can hide a weak charge-density wave. For the sums over the Fermi surface, the phonons and their coupling were interpolated onto a much denser mesh.", "The resistivity that is given without an axis is the inverse of the conductivity's mean over directions, the mean free path is a mean too, and the plasma energy a root mean square.", "In our tests on 20 superconductors, λ in r²SCAN was typically 1.5 times the value inferred from experiment."], "caution": "Some of these results are doubtful; see the notes after them.", "values": {"resistivity_300K_microohm_cm": 46, "resistivity_by_axis_300K_microohm_cm": {"a": 38, "c": 78}, "resistivity_rise_300K_percent_per_K": 0.37, "resistivity_77K_microohm_cm": 7.0, "resistivity_of_8nm_wire_along_best_of_three_axes_300K_microohm_cm": 51, "current_weighted_mean_free_path_300K_nm": 3.4, "drude_lifetime_300K_fs": 9.6, "electronic_thermal_conductivity_by_wiedemann_franz_300K_W_per_m_K": 16, "plasma_energy_eV": 3.3, "plasma_energy_by_axis_eV": {"a": 3.7, "c": 2.5}, "root_mean_square_fermi_speed_1e6_m_per_s": 0.31, "states_of_both_spins_at_fermi_level_per_eV_per_atom": 0.68, "electron_phonon_coupling_lambda": 0.44, "transport_electron_phonon_coupling": 0.46, "phonon_energy_below_which_half_of_the_transport_coupling_lies_meV": 15, "phonon_energy_below_which_half_of_the_resistivity_at_77K_lies_meV": 13}, "structure": {"cell": {"a": 2.981, "c": 10.3}, "sites": [["Ti", "2g", 0, 0, 0.3284], ["Ti", "2h", 0.5, 0.5, 0.1495], ["Ni", "1a", 0, 0, 0], ["Zn", "1d", 0.5, 0.5, 0.5]], "relaxed_in": "r²SCAN", "starting_structure": "a calculated one from the Open Quantum Materials Database"}, "ground_state": {"method": "r²SCAN", "program": "dft", "energy_above_hull_meV_per_atom": 0, "magnetic_order": "none"}, "notes_on_the_results": {"notes": ["In μΩ cm, the resistivity is 1207 times the transport coupling, λ_tr, over the square of the plasma energy in eV, times 0.95 for how fully 300 K excites the phonons, and times 0.97 for the rest: the current favours the states that scatter least, and the bands change within kT of the Fermi level. The rise with temperature and the value at 77 K are by Ziman's formula, which at 77 K lay 10 to 80% above the full Boltzmann equation in our tests.", "The wire is a square one along a, the best of three directions at right angles, whose walls scatter every electron diffusely. Wires in other directions may differ: in our two tests on cubic metals, they gave up to 7% more in NiAl, and about twice as much in ReO₃.", "The mean free path isn't scaled to the converged plasma energy, and its convergence with the mesh for the Fermi surface wasn't checked. With an eighth of the points on the mesh for the Fermi surface, the resistivity comes out within 1%, and the wire's differs by 1%. The full mesh's density of states is within 3% of the converged one. The phonons' own mesh wasn't refined. At q = (0, 0, 0.5), q = (0.5, 0, 0.5) and q = (0.5, 0.5, 0.5) in the reciprocal axes of the cell that is given, where a distortion would double the primitive cell, the phonons are merely interpolated, so an instability there could be missed."]}, "run_times": {"this_property": ["r²SCAN single point, 2 runs (6 atoms): 7 s (128 k-points) and 13 s (972 k-points) on 4 vCPUs (Intel Xeon).", "r²SCAN relaxation (6 atoms, 400 k-points, 2 steps): 17 s on 4 vCPUs (Intel Xeon).", "r²SCAN DFPT electron–phonon coupling with its ground state, Boltzmann resistivity and Eliashberg equations (6 atoms, 432 k-points, 16-point q-mesh, 8,192-point fine k- and q-mesh): 26 min on 60 vCPUs (Intel Xeon).", "Together these used 26 vCPU-hours."]}}